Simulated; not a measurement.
{"step": "SiH2I* → SiH2* + I*", "face": "NiSi₂(111)", "about": "Part of a network of reactions for the thermal atomic layer deposition of NiSi2 on itself. The slab was cut from the crystal at rev-vdW-DF2's lattice (a = 5.437 Å), and is 10.9 Å thick, with its lowest 50% of atoms held and Si outermost. In rev-vdW-DF2 it had the lowest surface energy of 18 endings of 9 low-index faces that aren't polar, each in its smallest cell, at chemical potentials midway between those of the film's equilibria with its two neighbouring solids. In rev-vdW-DF2's tests of this slab with Cl, CO and an adatom, a finer k-mesh than the energies' moved an energy of adsorption by up to 0.02 eV (2.5%), a wider cell (where the site was the same) by 0.009 eV (1.1%), and more held layers by 0.01 eV (1.2%), where the percentages are of those energies' mean size.", "method": "Plane-wave PAW DFT in our DFT code. rev-vdW-DF2 made the structures and vibrations, from starts that learned potentials proposed, and r²SCAN+rVV10, optB88-vdW and RPBE are single points on those structures. optB88-vdW is close kin to rev-vdW-DF2, so their agreement shows little, and RPBE has no dispersion, so it binds large fragments too weakly. A star marks what is adsorbed. Each fragment is alone in its cell on a clean face, where a film that grows is crowded and rough. Energies are electronic, with no zero-point energy unless they say so. The slab is Ni36Si72, with its lowest 54 atoms held, in a cell of 1.15 nm² by 27.5 Å, with a dipole correction. Its k-mesh is 2×2 shifted for structures and 3×3 shifted for energies, which are extrapolated from a Gaussian smearing of 0.2 eV. Each energy had a search for lower electronic states. rev-vdW-DF2's also tested for a magnet, and the other methods have spin only where it found one. Wavenumbers are with the slab held still, so by the reduced mass the stretch of a bond to one of its atoms is too low, by up to about half where that atom is much the lighter. Reactants and products are each at their lowest found, and apart, from runs that aren't among those timed here. Atoms count as bonded within 1.22 times the sum of their covalent radii plus 0.1 Å, and hollows of different stacking aren't told apart.", "search": "The learned potential PET-MAD began 18 scans and 40 guesses with the bonds half made, and refined the lowest, which it also tried at 24 other places. Another learned potential climbed from 32 copies of the lowest tops. A second search began from a low pose of SiH2I* that DFT had relaxed, and DFT also tried pulling that apart. DFT tried 3 of the lowest paths, and a lower one may exist. Moves between sites and conformers are taken to be faster than the step. One calculator jumped between all these structures, which is the likely cause of any warning on its trajectory's energy.", "known_errors": ["Against 15 barriers of small molecules on Ru, Rh, Ir and NiAl, derived from measurements (three are those of functionals that match molecular beams, one of them RPBE), the mean absolute error was 0.41 eV (46% of the mean size) in rev-vdW-DF2, 0.50 (55%) in r²SCAN+rVV10, 0.35 (39%) in optB88-vdW and 0.16 (18%) in RPBE. On average rev-vdW-DF2 put the 7 from the gas 0.56 eV (77%) too low, the 5 splittings on the surface 0.29 eV (31%) too low and the 3 recombinations 0.28 eV (22%) too high. In rev-vdW-DF2, 29 differences between them of over 0.2 eV (0.87 on average) were 58% off, and 86% had the right sign. So rev-vdW-DF2 missed our pass mark (0.2 eV and 25%, with differences under 50% off and 85% right in sign). RPBE met it. Trends between faces are barely tested. No measured case had a halogen, a precursor or a large ligand, or was on Mo or a silicide.", "A random 162 steps were searched again on PET-MAD alone, about three times as hard and from another seed. In rev-vdW-DF2 its top was over 0.1 eV lower (about 14% of a typical barrier) in 24, and that much higher in 11. Only 10 of the lower ones were converged saddles that lead to the products, and those were at most 0.5 eV lower.", "As a test of the program alone, VASP made r²SCAN+rVV10 single points on the same structures for 1099 steps of smaller fragments without spin. Its barriers differed from our DFT code's by a mean 0.004 eV (0.6% of their mean size), and by at most 0.03."], "outcome": "On the lowest proposed path DFT found no saddle, and its start relaxed straight to the products. The top is no stationary point: DFT relaxed it with its reacting coordinates held where PET-MAD's path was highest, and with springs on any other bond within the adsorbate that was about to part.", "top_above_the_reactants_eV": {"rev-vdW-DF2": 0.41, "r²SCAN+rVV10": 0.52, "optB88-vdW": 0.48, "RPBE": 0.58, "range": "0.17 eV, 34% of their mean size (0.11 eV without RPBE)"}, "reaction_energy_eV": {"rev-vdW-DF2": -0.14, "r²SCAN+rVV10": -0.19, "optB88-vdW": -0.07, "RPBE": -0.06, "range": "0.13 eV, 113% of their mean size (0.12 eV without RPBE)", "signs": "agree"}, "rates": {"about": "By transition-state theory, at kT/h over the highest in free energy of the top and the two sides, with no tunnelling, diffusion or count of equivalent paths. Where two fragments meet, a constant is per site, and is to be multiplied by both coverages. The adsorbate's atoms vibrate harmonically on a rigid slab, with imaginary modes and those under 50 cm⁻¹ raised to that, which understates the entropy of what is loosely bound.", "°C": [200, 300, 400], "forward": {"rev-vdW-DF2_zero_point_change_to_the_top_eV": -0.03, "rev-vdW-DF2_prefactor_over_the_top_at_300_°C_per_s": "1.2e+12", "log10_rate_constant_per_s": {"rev-vdW-DF2": [8.0, 8.7, 9.2], "r²SCAN+rVV10": [6.8, 7.7, 8.4], "optB88-vdW": [7.2, 8.1, 8.7], "RPBE": [6.1, 7.2, 7.9], "range": [1.9, 1.5, 1.3], "range_without_RPBE": [1.2, 1.0, 0.8]}}, "backward": {"rev-vdW-DF2_zero_point_change_to_the_top_eV": -0.01, "rev-vdW-DF2_prefactor_over_the_top_at_300_°C_per_s": "2.1e+12", "log10_rate_constant_per_s": {"rev-vdW-DF2": [6.5, 7.5, 8.2], "r²SCAN+rVV10": [4.8, 6.1, 7.1], "optB88-vdW": [6.5, 7.5, 8.2], "RPBE": [5.5, 6.7, 7.5], "range": [1.7, 1.4, 1.1], "range_without_RPBE": [1.7, 1.4, 1.1]}}}, "in_rev-vdW-DF2": {"apart": {"SiH2I*": "Si to 1 Si", "I*": "I to 1 Si", "SiH2*": "Si to 1 Ni and 2 Si"}, "along_the_path": {"top": {"eV_against_the_top_on_the_structures_mesh": 0.0, "parting_Si1–I4_Å": 3.86, "bonded": "Si to 1 Ni and 2 Si; I to 2 Si"}, "after": {"eV_against_the_top_on_the_structures_mesh": -0.25, "parting_Si1–I4_Å": 3.53, "bonded": "Si to 1 Ni and 1 Si; I to 1 Si"}}, "at_the_top": {"bonds_to_the_slab_Å": {"Si1–Ni(s)": [2.37], "Si1–Si(s)": [2.4, 2.54], "I4–Si(s)": [2.84, 3.08]}, "own_bonds_Å": {"Si1–H2": 1.49, "Si1–H3": 1.5}, "bader_charge_e": -0.18, "bader_charges_e": {"Si1": 1.39, "H2": -0.62, "H3": -0.6, "I4": -0.34}, "work_function_eV": {"clean": 4.74, "with_it": 4.88}, "d_band_centre_of_the_bonded_atoms_when_clean_eV": -2.67, "largest_move_of_a_slab_atom_Å": 0.16, "wavenumbers_cm-1": "44i 30 80 123 172 281 425 480 509 849 2091 2158", "structure_Å": "Si1 0.00 0.00 1.56; H2 -0.86 -0.56 2.64; H3 1.29 0.55 2.08; I4 2.17 -3.08 2.39; Ni(s) -0.59 -0.46 -0.69; Si(s) -0.64 1.81 0.12; Si(s) 1.36 -1.60 0.12; Si(s) 3.22 -4.81 0.06"}}, "notes": ["Another path has a saddle in rev-vdW-DF2, at +0.14 eV from this top."], "run_times": ["a search for a fragment's poses with the learned potential PET-MAD (112 atoms): 158 s on 16 vCPUs (AMD EPYC).", "a search for a step's saddles with the learned potential PET-MAD, 2 runs (112 atoms): 2,149 to 2,394 s each on 16 vCPUs (Intel Xeon).", "rev-vdW-DF2 search for a saddle and its ends in our DFT code, with the learned potential PET-MAD choosing the steps, 4 runs (112 atoms): 596 to 2,961 s each on 16 vCPUs (Intel Xeon).", "rev-vdW-DF2 relaxation of a slab in our DFT code (108 atoms): 33 s on 16 vCPUs (AMD EPYC).", "rev-vdW-DF2 single point on a slab in our DFT code, with a search for lower electronic states, 3 runs (108 to 112 atoms): 26 to 305 s each on 16 vCPUs (AMD EPYC).", "r²SCAN+rVV10 single point on a slab in our DFT code, with a search for lower electronic states, 2 runs (108 to 112 atoms): 128 to 313 s each on 16 vCPUs (AMD EPYC, Intel Xeon).", "optB88-vdW single point on a slab in our DFT code, with a search for lower electronic states, 2 runs (108 to 112 atoms): 47 to 52 s each on 16 vCPUs (AMD EPYC).", "RPBE single point on a slab in our DFT code, with a search for lower electronic states, 2 runs (108 to 112 atoms): 45 to 88 s each on 16 vCPUs (AMD EPYC, Intel Xeon).", "searches for saddles and their ends with a learned potential, and not DFT (112 atoms): 13 s on one shared H100.", "rev-vdW-DF2 force constants of an adsorbate by finite differences in our DFT code (112 atoms): 523 s on 16 vCPUs (AMD EPYC)."]}